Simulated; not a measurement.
{"formula": "CuAu4", "space_group": "C2/m", "property": "optical response and colour of a metal", "method": {"name": "r²SCAN", "program": "dft", "known_error": "In our tests on 21 metals, its reflectance near 633 nm missed the measured one by 4 percentage points in the median, but by 19 to 28 in copper, TiN and AuAl₂, and in an earlier test by 38 in VN."}, "notes": ["The spectrum is that of independent particles, without local fields or spin–orbit coupling. The free electrons' damping isn't calculated, but taken as 0.1 eV. The transitions between bands are smeared by 0.1 eV, and their lifetimes, which would smooth peaks and dips, are left out.", "A reflectance is a flat surface's at normal incidence, and the colour is that of its mirror reflection in daylight. They and ε are means over polarisations. The film is free-standing and has that mean ε, and the sunlight is AM1.5G. The sphere is far smaller than the wavelength, and a value for a range is a mean over photon energy.", "r²SCAN puts the filled d bands of Cu and Au too high, so any transitions from them begin too low, in a true metal by some tenths of an eV.", "The lowest plasmon is taken as the first energy at which ε₁ rises through zero with an ε₂ under 2, or under 5 if that zero is sharp."], "caution": "The crystal's structure or ground state is in some doubt; see the notes after the results.", "values": {"unscreened_plasma_energy_of_free_electrons_eV": 8.16, "least_unscreened_plasma_energy_over_polarisations_eV": 8.01, "polarisation_of_plasmon_and_onset": "none, as they are those of the mean ε", "lowest_plasmon_eV": null, "interband_onset_eV": null, "reflectance_percent": {"450 nm": 49, "550 nm": 62, "633 nm": 74, "650 nm": 78}, "permittivity_at_633_nm": {"ε1": -9.7, "ε2": 5.9}, "interband_ε2": {"0.5 eV": 51, "0.75 eV": 13, "1 eV": 5.0, "1.25 eV": 2.5, "1.5 eV": 1.5, "2 eV": 5.3, "3 eV": 7.1, "5 eV": 4.9}, "plasmonic_quality_−ε1/ε2_at_633_nm": 1.7, "colour_CIELAB": {"L*": 83, "a*": 4, "b*": 13, "C*": 14}, "sunlight_absorbed_by_an_opaque_piece_percent": 21, "daylight_through_a_10_nm_film_percent": 46, "width_of_hyperbolic_range_eV": 0.0, "absorption_of_a_small_sphere_in_water_um2_per_um3": {"400 to 700 nm": 31, "700 to 1350 nm": 1.2}, "mean_interband_ε2_from_800_to_2500_nm": 10}, "structure": {"cell": {"a": 10.105, "b": 2.875, "c": 7.253, "beta": 128.75}, "sites": [["Cu", "2a", 0, 0, 0], ["Au", "4i", 0.2182, 0, 0.8049], ["Au", "4i", 0.4121, 0, 0.6277]], "relaxed_in": "r²SCAN", "starting_structure": "a calculated one from the Alexandria database"}, "ground_state": {"method": "r²SCAN", "program": "dft", "energy_above_hull_meV_per_atom": 16, "magnetic_order": "none"}, "notes_on_the_results": {"notes": ["The free electrons' plasma energy is 8.16 eV (8.3 at 19° from a, 8.1 at 57° from c and 8.0 along b). The mean ε₁ first rises through zero at 5.09 eV, but with an ε₂ of 4.8 that is too damped to count as a plasmon. With such a loss a zero counts only if its width is under a fifth of its energy, and this one's width is more than that energy. The mean ε has no plasmon up to 23 eV.", "Up to 8 eV, the mean ε₂ of the transitions between bands has a local peak of 7.1 at 3.1 eV. It is already over 1 at 0.3 eV, the lowest energy that is looked at, so no onset is given.", "At 633 nm, by axis, ε is −11 + 4.8i along b, −9.6 + 5.9i at 22° from a and −8.4 + 6.9i at 61° from c. Depending on the polarisation, the reflectance runs from 69 to 81%, a contrast of 12 points.", "The absorption of a small sphere of it in water has no strong, clear peak between 0.5 and 5 eV, but rises to 73 μm² per μm³ by 5 eV. The sphere's plasmon needs ε₁ near −3.5 and a small ε₂.", "From 4.70 eV to 5.31 eV, ε₁ is negative for one polarisation and positive for another. But to count as hyperbolic it has to be larger in size than ε₂ in both, and no such range is 0.05 eV wide. Within that stretch it comes nearest at 5.04 eV, where ε is −0.30 + 4.9i at 56° from c and 0.30 + 4.9i along b.", "The remaining notes are on the crystal's structure and ground state.", "Another structure of this formula, one from Alexandria in space group I4/mmm, lies 14 meV per atom below the crystal."]}, "run_times": {"this_property": ["r²SCAN single point with independent-particle optics (5 atoms, 756 k-points, 75 bands, k·p interpolation between the k-points): 2.6 min on 4 vCPUs (Intel Xeon)."]}}